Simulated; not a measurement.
{"formula": "MnAu3Zn2", "space_group": "P4/mmm", "property": "relaxed structure and formation energy", "method": {"name": "r²SCAN", "program": "dft", "known_error": "On magnetic metals in our tests, it missed measured formation enthalpies by 0.08 eV per atom and volumes by 2% on average. Its competing phases and elements may have used any of our builds. Put on one zero, their energies agreed within 0.13 meV per atom in nine of ten, but about one magnetic run in fifty ended in another state."}, "notes": ["A learned potential took the relaxation's first steps, and DFT finished it. No distortion of lower symmetry was looked for, except any that an order of spins or orbitals brings, so the crystal may be unstable against one.", "The values with spin–orbit coupling rest on a further run, with no atom moved and the spins started along c. All the others leave it out.", "The hull is built from a list of measured and predicted phases of these elements, in the same method. Most of those were relaxed by a learned potential and then loosely by DFT, which in a few left the potential's cell as it was.", "In our tests the cohesive energies of 22 transition metals missed by 0.4 eV per atom on average, and a compound carries its elements' errors in proportion.", "The states at the Fermi level are averaged over about 0.1 eV.", "A label such as Au1 counts that element's sites, in the structure's order.", "The formation energy is relative to antiferromagnetic δ-Mn (lower in r²SCAN than its usual form), fcc Au and hcp Zn.", "Our list of phases has no other structure of this formula, so none was compared.", "r²SCAN can give a metal moments that are too large, or that the real one lacks, and can choose the wrong order."], "structure": {"cell": {"a": 3.181, "c": 9.45}, "sites": [["Mn", "1a", 0, 0, 0], ["Au", "1d", 0.5, 0.5, 0.5], ["Au", "2h", 0.5, 0.5, 0.1733], ["Zn", "2g", 0, 0, 0.3347]], "relaxed_in": "r²SCAN", "before_relaxation": {"source": "a calculated one from the Alexandria database", "space_group": "P4/mmm", "cell": {"a": 3.17, "c": 9.768}, "sites": [["Mn", "1a", 0, 0, 0], ["Au", "1d", 0.5, 0.5, 0.5], ["Au", "2h", 0.5, 0.5, 0.1693], ["Zn", "2g", 0, 0, 0.3331]]}}, "values": {"formation_energy_eV_per_atom": -0.26, "energy_above_hull_meV_per_atom": 10, "cohesive_energy_eV_per_atom": 3.0, "band_gap_eV": 0.0, "states_at_fermi_level_per_eV_per_atom": 0.29, "unenhanced_sommerfeld_coefficient_mJ_per_K2_per_mol_of_atoms": 0.68, "density_g_per_cm3": 13.49, "volume_Å3_per_atom": 15.93, "magnetic_order": "ferromagnetic", "kind_of_order_is_decided_in_this_method": true, "net_moment_μB_per_formula_unit": 4.36, "formation_energy_with_spin_orbit_eV_per_atom": -0.268, "band_gap_with_spin_orbit_eV": 0.0, "states_at_fermi_level_with_spin_orbit_per_eV_per_atom": 0.29, "dimensions_of_bonding": 3, "is_polar": false, "nearest_neighbours_Å": {"Au–Zn": 2.72, "Mn–Au": 2.78}, "neighbours": {"Mn": "8 Au at 2.78 Å, 2 Zn at 3.16 Å and 4 Mn at 3.18 Å", "Au1": "8 Zn at 2.74 Å and 6 Au (2 at 3.09 and 4 at 3.18 Å)", "Au2": "4 Zn at 2.72 Å, 4 Mn at 2.78 Å and 6 Au (1 at 3.09, 4 at 3.18 and 1 at 3.27 Å)", "Zn": "8 Au (4 at 2.72 and 4 at 2.74 Å), 5 Zn (1 at 3.12 and 4 at 3.18 Å) and 1 Mn at 3.16 Å"}, "lowest_mixture_of_other_formulas": [{"formula": "AuZn", "space_group": "P2_13", "share_of_atoms": 0.667, "formation_energy_eV_per_atom": -0.232, "structure_is_by_analogy": true}, {"formula": "MnAu", "space_group": "P4/mmm", "share_of_atoms": 0.333, "formation_energy_eV_per_atom": -0.345, "structure_is_from": "the Materials Project"}], "energy_above_that_mixture_meV_per_atom": 10}, "notes_on_the_results": {"notes": ["The AuZn in the mixture lies 10 meV per atom below a measured form, which is in space group Pm-3m (COD 1510322)."]}, "run_times": {"relaxation_and_ground_state": ["The learned potential PET-OMat, first guess at the structure, which DFT may not use (6 atoms): 8 s on 4 vCPUs (AMD EPYC).", "r²SCAN single point, 8 runs (spin-polarised): from 6 s (6 atoms, 100 k-points) to 26 s (12 atoms, 242 k-points, light settings) on 4 vCPUs (AMD EPYC), summing to 2.5 min.", "r²SCAN single point, 5 runs (spin-polarised): from 8 s (12 atoms, 256 k-points, light settings) to 28 s (24 atoms, 128 k-points, light settings) on 16 vCPUs (AMD EPYC), summing to 87 s.", "r²SCAN relaxation, 3 runs (spin-polarised): from 15 s (6 atoms, 392 k-points, 7 steps) to 29 s (6 atoms, 968 k-points, 14 steps) on 16 vCPUs (AMD EPYC), summing to 64 s.", "r²SCAN relaxation (12 atoms, 196 k-points, spin-polarised, 5 steps): 2.6 min on 16 vCPUs (AMD EPYC).", "r²SCAN single point, 2 runs (12 atoms, 484 k-points, spin-polarised): 59 to 78 s each on 16 vCPUs (AMD EPYC).", "r²SCAN single point with band energies (6 atoms, 968 k-points, bands at 234 k-points, spin-polarised): 11 s on 16 vCPUs (AMD EPYC).", "r²SCAN single point with density of states (6 atoms, 243 k-points, 1,944-point k-mesh for the density of states, spin-polarised): 20 s on 4 vCPUs (AMD EPYC).", "r²SCAN+SOC single point with density of states (6 atoms, 243 k-points, 1,944-point k-mesh for the density of states): 23 s on 16 vCPUs (AMD EPYC).", "Together these used 2.3 vCPU-hours."]}}